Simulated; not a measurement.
{"formula": "CaSn2Te3", "space_group": "Immm", "property": "Raman spectrum", "method": {"name": "harmonic modes at Γ, from force constants by displacements in r²SCAN+rVV10, and Born charges and Raman tensors by perturbation theory in r²SCAN, with Placzek's formula for a powder's areas at 532 nm and 300 K, off resonance", "program": "The DFT code, with our own scripts for the modes, their symmetries and their areas", "known_error": "In our tests on 40 insulators, half of 110 measured Raman lines were met within 1.4%, and nine in ten within 7%; the line of largest area was the one that is measured strongest in 8 of 10 crystals (whose spectra we took from memory), and no efficiency was set against a measured one."}, "notes": ["Strongest means of largest area. Widths aren't calculated, and a narrow line may stand taller.", "The values leave out spin–orbit coupling.", "The remaining notes are on the crystal's structure and ground state.", "Without spin–orbit coupling, a narrow gap in r²SCAN+rVV10 of a compound of Sb, Te, Hg or Tl can be too wide as well as too narrow.", "With spin–orbit coupling a gap in r²SCAN+rVV10 is usually too narrow, so it needn't be nearer the real one than the gap without."], "caution": "Some of these results are doubtful; see the notes after them.", "values": {"lines_allowed_by_symmetry": 6, "strongest_line_cm-1": 92, "strongest_line_percent_of_area": 49, "strongest_line_efficiency_1e-9_per_cm_per_sr": 49000, "total_efficiency_1e-9_per_cm_per_sr": 99000, "lines": [{"frequency_cm-1": 50, "symmetry": "B3g", "area_percent_of_strongest": null, "kinetic_energy_and_motion": "Sn 94%"}, {"frequency_cm-1": 61, "symmetry": "B2g", "area_percent_of_strongest": 18, "kinetic_energy_and_motion": "Sn 98%"}, {"frequency_cm-1": 64, "symmetry": "B3g", "area_percent_of_strongest": 80, "kinetic_energy_and_motion": "Te 94%"}, {"frequency_cm-1": 92, "symmetry": "B2g", "area_percent_of_strongest": 6, "kinetic_energy_and_motion": "Te 98%"}, {"frequency_cm-1": 92, "symmetry": "Ag", "area_percent_of_strongest": 100, "kinetic_energy_and_motion": "Sn 57%, Te 43%"}, {"frequency_cm-1": 111, "symmetry": "Ag", "area_percent_of_strongest": 2, "kinetic_energy_and_motion": "Te 57%, Sn 43%"}], "optical_modes_by_where_symmetry_allows_them": {"Raman": "2Ag + 2B2g + 2B3g", "infrared": "3B1u + 3B2u + 3B3u"}, "mean_electronic_permittivity": 21.18}, "structure": {"cell": {"a": 4.492, "b": 6.334, "c": 13.536}, "sites": [["Ca", "2a", 0, 0, 0], ["Sn", "4i", 0, 0, 0.3339], ["Te", "2d", 0.5, 0, 0.5], ["Te", "4j", 0.5, 0, 0.1668]], "relaxed_in": "r²SCAN+rVV10", "starting_structure": "a calculated one from the Alexandria database"}, "ground_state": {"method": "r²SCAN+rVV10", "program": "dft", "energy_above_hull_meV_per_atom": 28, "magnetic_order": "none"}, "notes_on_the_results": {"notes": ["Its lines under 50 cm⁻¹ aren't counted among the strongest, in the shares or in the efficiencies. They lie close to the laser's own line, and their areas go nearly as the inverse square of an unsure frequency. As calculated, and in percent of the strongest line above 50 cm⁻¹, the area is 78 at 50 cm⁻¹.", "The line at 64 cm⁻¹ is 80% as strong as the strongest, so the calculation's error could make them change places.", "In the vibration at 92 cm⁻¹, with the largest move of an atom taken as 0.1 Å, the first-order changes of length include 0.00 to +0.06 Å for Ca–Te (3.17 to 3.18 Å long).", "For the three strongest lines above 50 cm⁻¹, the sites with at least 15% of the kinetic energy are: Sn (57%) and Te2 (43%) in the Ag line at 92 cm⁻¹; Te2 (94%) in the B3g line at 64 cm⁻¹; Sn (98%) in the B2g line at 61 cm⁻¹. An element's sites are numbered in the structure's order.", "With a least direct gap of only 0.76 eV in r²SCAN+rVV10, the Raman strengths are rough, and in our test a gap of 1.2 eV gave ZnO the wrong strongest line. They grow fast as a gap narrows, so any error in the gap shows in them, and a laser of 2.33 eV that is near the real gap, or above it, gives other strengths, by resonance.", "The polar mode at 23 cm⁻¹ is so soft that a small error in the forces would move it far.", "A separate calculation of its harmonic spectrum, by frozen waves, found no imaginary mode at its own wavevectors."]}, "run_times": {"this_property": ["r²SCAN+rVV10 finite-difference Γ-point phonons with their ground state, 2 runs (6 atoms): 45 s (192 k-points) and 2.4 min (960 k-points) on 16 vCPUs (AMD EPYC).", "r²SCAN DFPT permittivity and Born charges with their ground state (6 atoms, 192 k-points, 768-point k-mesh for the density and further k-points of its own for the field's response): 62 s on 16 vCPUs (AMD EPYC).", "r²SCAN DFPT Raman tensors and χ⁽²⁾ with their ground state (6 atoms, 48 k-points, 384-point k-mesh for the density and further k-points of its own for the field's response): 20 min on 16 vCPUs (Intel Xeon).", "Together these used 6.4 vCPU-hours."]}}